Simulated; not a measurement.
{"formula": "Ca2CoSi", "space_group": "R3m", "property": "magnetocrystalline anisotropy and orbital moments", "method": {"name": "r²SCAN with spin–orbit coupling, in the projected form, by second variation, summed by tetrahedra", "program": "dft", "known_error": "On 20 ferromagnetic metals in our tests, given their measured structures and orders, it had the measured easy direction for 16 and the anisotropy constant within a factor of two for 10, but another order can reverse its sign. r²SCAN has no unique form for spins that can tilt. On 60 random magnets with small cells, in the DFT code but with smearing, older PAW data and coarser k-meshes, the spin–orbit part in its multicollinear form, which we trust less, differed from the projected form's by a median of 21%, and had the other sign for 6. In the projected form, second variation came within 10% of self-consistent runs for 56 of the 58 of those that had both."}, "notes": ["The anisotropy is for 0 K, and includes the dipolar energy. We haven't tested the orbital moments against measurements.", "The remaining notes are on the crystal's structure and ground state.", "r²SCAN puts the magnetic metals Cr, Fe and Co too low in energy beside many of their compounds, so one that has been made can seem unstable, most of all where that element is among its competing phases."], "caution": "The crystal's structure or ground state is in some doubt; see the notes after the results.", "structure": {"cell": {"a": 3.949, "c": 22.751}, "sites": [["Ca", "3a", 0, 0, 0], ["Ca", "3a", 0, 0, 0.1737], ["Co", "3a", 0, 0, 0.4203], ["Si", "3a", 0, 0, 0.7536]], "relaxed_in": "r²SCAN+rVV10", "starting_structure": "a calculated one from the Alexandria database"}, "values": {"anisotropy_constant_MJ_per_m3": 0.035, "anisotropy_energy_meV_per_magnetic_atom": 0.022, "easy_axis": "b", "hard_axis": "[1 0.50 −0.02]", "direction_is_clear_of_the_k_point_error": false, "orbital_moments_μB": {"spins along b": {"Co": 0.06}, "spins along [0.74 0.37 1]": {"Co": 0.049}}}, "ground_state": {"method": "r²SCAN+rVV10", "program": "dft", "energy_above_hull_meV_per_atom": 159, "magnetic_order": "antiferromagnetic"}, "notes_on_the_results": {"notes": ["In the calculated order, spins are opposed in 2/3 of the Co–Co pairs at 3.95 Å. The real crystal's pattern can be another.", "Spin–orbit coupling is added to the collinear state by second variation. In r²SCAN the spin moments within atomic spheres are Co ±0.79 μB.", "The easiest direction comes out as b. Spins along [0.74 0.37 1] cost 0.0225 meV per magnetic atom more, and along [1 0.50 −0.02], the hardest, 0.0374. The barrier between the first two is K = 0.0351 MJ/m³, to within about 0.0208 from the k-points and how they are summed. K is too near its error, so which direction is easier isn't settled. The order has less symmetry than the crystal, and this is for the domain whose spins are reversed by the shortest step along [110] and kept by that along b.", "In meV per magnetic atom, the energy along [0.74 0.37 1] less that along b is made of +0.0114 from spin–orbit coupling in second variation with smearing, +0.0106 from removing the smearing and +0.0005 from the dipolar fields between the atoms (without a sample's shape). Half the change in each element's spin–orbit energy is Ca −0.0016, Co +0.0119, Si −0.0001. That splits what two elements cause together equally between them, and would add up to the first part if second order were exact. The shares leave out what removing the smearing adds, so they are at best a rough guide to which element causes the anisotropy.", "Orbital moments are means over a site's atoms, projected on orthogonalised (Löwdin) atomic orbitals, in second variation, and positive where parallel to the atom's spin.", "The dipolar part is summed over the spin density of the run without spin–orbit coupling. It leaves out each atom's field on itself, taking an atom to be all the points that lie nearest to it. With touching spheres as the atoms, it would be +0.0017 meV per magnetic atom, in place of +0.0005.", "In its projected form, r²SCAN sees the spin density only along the direction that is being tested, so a tilt of the spins away from that direction has no exchange field.", "The finest k-mesh has 1,600 points. The directions' energies are summed on it by tetrahedra, which have no smearing but converge more slowly with the k-mesh. The density, the spin and orbital moments and the elements' shares have a Gaussian smearing of 0.1 eV. The PAW data and the cutoff, of 561 eV, are the defaults of the DFT code.", "The remaining notes are on the crystal's structure and ground state.", "Only some starts reach its moments, and DFT often gives such a metal moments that the real one lacks, so this one's may not be real.", "In its magnetic order, a distortion strains the crystal by up to 0.3%, which is averaged out in the structure that is given."]}, "run_times": {"this_property": ["r²SCAN single point (8 atoms, 200 k-points, spin-polarised): 2.0 min on 4 vCPUs (Intel Xeon).", "NumPy and SciPy, dipolar sum over the spin density: 6 s on 4 vCPUs (Intel Xeon).", "r²SCAN single point with force-theorem magnetic anisotropy, continued from the converged state (8 atoms, 200 k-points, 1,600-point k-mesh for the non-self-consistent bands, spin-polarised): 14 min on 4 vCPUs (Intel Xeon).", "Together these used 65 vCPU-minutes."]}}